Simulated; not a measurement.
{"series": "dissociative adsorption, as the face changes (reaction: H₂S(g) → SH* + H*; crystal: InP; cover of the other sites: none)", "what_changes": "the face", "about": "These values are gathered from the members' own records, and the series may have further members that aren't given here. A pair of members is compared in the methods that have both. The methods disagree on it if two put it in opposite orders, each by more than any stated margin, and it's otherwise too close to tell if one is within that margin. Signs are counted likewise. A percentage is null where the mean size is within the margin. Agreement between methods doesn't show that they're right.", "quantities": [{"quantity": "the barrier from the lowest earlier minimum on the surface to the saddle, in eV", "methods_and_checks": ["Plane-wave PAW DFT on slabs in the DFT code, with no zero-point terms. A learned potential proposed the structures, r²SCAN+rVV10 converged them, and any other method is a single point on those. This sort of step missed our check against measurements. Against 3 measured activation energies of hydrides' and HCl's sticking on Si(001) and Ge(001), with zero-point terms added and the lowest of our mechanisms for each, r²SCAN+rVV10 was off by 0.33 eV on average (98% of their mean size), and too low in each. On the same structures the error was 0.26 eV (77%) in HSE06-D3(BJ), 0.21 eV (62%) in rev-vdW-DF2, 0.19 eV (57%) in RPBE. An apparent activation energy of sticking is only a rough measure of the saddle's energy from the gas. RPBE has no dispersion term, so can put a state that dispersion binds, as it does a large adsorbed molecule, far too high. The methods' agreement is therefore also counted without it."], "members": [{"member": "(001)-2×4 with mixed dimers, at the two atoms of one dimer (bare In and bare P)", "r²SCAN+rVV10": 0.27, "HSE06-D3(BJ)": 0.36, "rev-vdW-DF2": 0.33, "RPBE": 0.21, "ωB97M-V": 0.57}, {"member": "(111)A-2×2, at two bonded surface atoms (bare In and bare P)", "r²SCAN+rVV10": 0.44, "HSE06-D3(BJ)": 0.49, "rev-vdW-DF2": 0.44, "RPBE": 0.48, "ωB97M-V": 0.76}], "agreement": {"margin": 0.03, "all methods but RPBE": {"on_each_member's_sign": {"agree": 2, "disagree": 0}, "on_each_pair's_order": {"agree": 1, "disagree": 0}}, "all methods": {"on_each_member's_sign": {"agree": 2, "disagree": 0}, "on_each_pair's_order": {"agree": 1, "disagree": 0}}, "HSE06-D3(BJ) against r²SCAN+rVV10": {"on_each_member's_sign": {"agree": 2, "disagree": 0}, "on_each_pair's_order": {"agree": 1, "disagree": 0}, "mean_difference": 0.07, "mean_absolute_difference_as_percent_of_the_mean_size": 19.7, "mean_absolute_difference_in_changes_between_members_as_percent_of_their_mean_size": 23.5}, "rev-vdW-DF2 against r²SCAN+rVV10": {"on_each_member's_sign": {"agree": 2, "disagree": 0}, "on_each_pair's_order": {"agree": 1, "disagree": 0}, "mean_difference": 0.03, "mean_absolute_difference_as_percent_of_the_mean_size": 8.5, "mean_absolute_difference_in_changes_between_members_as_percent_of_their_mean_size": 35.3}, "ωB97M-V against r²SCAN+rVV10": {"on_each_member's_sign": {"agree": 2, "disagree": 0}, "on_each_pair's_order": {"agree": 1, "disagree": 0}, "mean_difference": 0.31, "mean_absolute_difference_as_percent_of_the_mean_size": 87.3, "mean_absolute_difference_in_changes_between_members_as_percent_of_their_mean_size": 11.8}, "RPBE against r²SCAN+rVV10": {"on_each_member's_sign": {"agree": 2, "disagree": 0}, "on_each_pair's_order": {"agree": 1, "disagree": 0}, "mean_difference": -0.01, "mean_absolute_difference_as_percent_of_the_mean_size": 14.1, "mean_absolute_difference_in_changes_between_members_as_percent_of_their_mean_size": 58.8}}}, {"quantity": "the largest rise on the whole way from the reactants to the products, any desorption included, in eV", "methods_and_checks": ["Plane-wave PAW DFT on slabs in the DFT code, with no zero-point terms. A learned potential proposed the structures, r²SCAN+rVV10 converged them, and any other method is a single point on those. This sort of step missed our check against measurements. Against 3 measured activation energies of hydrides' and HCl's sticking on Si(001) and Ge(001), with zero-point terms added and the lowest of our mechanisms for each, r²SCAN+rVV10 was off by 0.33 eV on average (98% of their mean size), and too low in each. On the same structures the error was 0.26 eV (77%) in HSE06-D3(BJ), 0.21 eV (62%) in rev-vdW-DF2, 0.19 eV (57%) in RPBE. An apparent activation energy of sticking is only a rough measure of the saddle's energy from the gas. RPBE has no dispersion term, so can put a state that dispersion binds, as it does a large adsorbed molecule, far too high. The methods' agreement is therefore also counted without it."], "members": [{"member": "(001)-2×4 with mixed dimers, at the two atoms of one dimer (bare In and bare P)", "r²SCAN+rVV10": 0.27, "HSE06-D3(BJ)": 0.36, "rev-vdW-DF2": 0.33, "RPBE": 0.21, "ωB97M-V": 0.57}, {"member": "(111)A-2×2, at two bonded surface atoms (bare In and bare P)", "r²SCAN+rVV10": 0.44, "HSE06-D3(BJ)": 0.49, "rev-vdW-DF2": 0.44, "RPBE": 0.48, "ωB97M-V": 0.76}], "agreement": {"margin": 0.03, "all methods but RPBE": {"on_each_member's_sign": {"agree": 2, "disagree": 0}, "on_each_pair's_order": {"agree": 1, "disagree": 0}}, "all methods": {"on_each_member's_sign": {"agree": 2, "disagree": 0}, "on_each_pair's_order": {"agree": 1, "disagree": 0}}, "HSE06-D3(BJ) against r²SCAN+rVV10": {"on_each_member's_sign": {"agree": 2, "disagree": 0}, "on_each_pair's_order": {"agree": 1, "disagree": 0}, "mean_difference": 0.07, "mean_absolute_difference_as_percent_of_the_mean_size": 19.7, "mean_absolute_difference_in_changes_between_members_as_percent_of_their_mean_size": 23.5}, "rev-vdW-DF2 against r²SCAN+rVV10": {"on_each_member's_sign": {"agree": 2, "disagree": 0}, "on_each_pair's_order": {"agree": 1, "disagree": 0}, "mean_difference": 0.03, "mean_absolute_difference_as_percent_of_the_mean_size": 8.5, "mean_absolute_difference_in_changes_between_members_as_percent_of_their_mean_size": 35.3}, "ωB97M-V against r²SCAN+rVV10": {"on_each_member's_sign": {"agree": 2, "disagree": 0}, "on_each_pair's_order": {"agree": 1, "disagree": 0}, "mean_difference": 0.31, "mean_absolute_difference_as_percent_of_the_mean_size": 87.3, "mean_absolute_difference_in_changes_between_members_as_percent_of_their_mean_size": 11.8}, "RPBE against r²SCAN+rVV10": {"on_each_member's_sign": {"agree": 2, "disagree": 0}, "on_each_pair's_order": {"agree": 1, "disagree": 0}, "mean_difference": -0.01, "mean_absolute_difference_as_percent_of_the_mean_size": 14.1, "mean_absolute_difference_in_changes_between_members_as_percent_of_their_mean_size": 58.8}}}, {"quantity": "the saddle's energy from the gas, in eV", "methods_and_checks": ["Plane-wave PAW DFT on slabs in the DFT code, with no zero-point terms. A learned potential proposed the structures, r²SCAN+rVV10 converged them, and any other method is a single point on those. This sort of step missed our check against measurements. Against 3 measured activation energies of hydrides' and HCl's sticking on Si(001) and Ge(001), with zero-point terms added and the lowest of our mechanisms for each, r²SCAN+rVV10 was off by 0.33 eV on average (98% of their mean size), and too low in each. On the same structures the error was 0.26 eV (77%) in HSE06-D3(BJ), 0.21 eV (62%) in rev-vdW-DF2, 0.19 eV (57%) in RPBE. An apparent activation energy of sticking is only a rough measure of the saddle's energy from the gas. RPBE has no dispersion term, so can put a state that dispersion binds, as it does a large adsorbed molecule, far too high. The methods' agreement is therefore also counted without it."], "members": [{"member": "(001)-2×4 with mixed dimers, at the two atoms of one dimer (bare In and bare P)", "r²SCAN+rVV10": -0.25, "HSE06-D3(BJ)": -0.22, "rev-vdW-DF2": -0.13, "RPBE": 0.15, "ωB97M-V": 0.06}, {"member": "(111)A-2×2, at two bonded surface atoms (bare In and bare P)", "r²SCAN+rVV10": -0.01, "HSE06-D3(BJ)": 0.01, "rev-vdW-DF2": 0.08, "RPBE": 0.43, "ωB97M-V": 0.32}], "agreement": {"margin": 0.03, "all methods but RPBE": {"on_each_member's_sign": {"agree": 0, "disagree": 1, "too_close_to_tell": 1}, "on_each_pair's_order": {"agree": 1, "disagree": 0}}, "all methods": {"on_each_member's_sign": {"agree": 0, "disagree": 1, "too_close_to_tell": 1}, "on_each_pair's_order": {"agree": 1, "disagree": 0}}, "HSE06-D3(BJ) against r²SCAN+rVV10": {"on_each_member's_sign": {"agree": 1, "disagree": 0, "too_close_to_tell": 1}, "on_each_pair's_order": {"agree": 1, "disagree": 0}, "mean_difference": 0.025, "mean_absolute_difference_as_percent_of_the_mean_size": 19.2, "mean_absolute_difference_in_changes_between_members_as_percent_of_their_mean_size": 4.2}, "rev-vdW-DF2 against r²SCAN+rVV10": {"on_each_member's_sign": {"agree": 1, "disagree": 0, "too_close_to_tell": 1}, "on_each_pair's_order": {"agree": 1, "disagree": 0}, "mean_difference": 0.105, "mean_absolute_difference_as_percent_of_the_mean_size": 80.8, "mean_absolute_difference_in_changes_between_members_as_percent_of_their_mean_size": 12.5}, "ωB97M-V against r²SCAN+rVV10": {"on_each_member's_sign": {"agree": 0, "disagree": 1, "too_close_to_tell": 1}, "on_each_pair's_order": {"agree": 1, "disagree": 0}, "mean_difference": 0.32, "mean_absolute_difference_as_percent_of_the_mean_size": 246.2, "mean_absolute_difference_in_changes_between_members_as_percent_of_their_mean_size": 8.3}, "RPBE against r²SCAN+rVV10": {"on_each_member's_sign": {"agree": 0, "disagree": 1, "too_close_to_tell": 1}, "on_each_pair's_order": {"agree": 1, "disagree": 0}, "mean_difference": 0.42, "mean_absolute_difference_as_percent_of_the_mean_size": 323.1, "mean_absolute_difference_in_changes_between_members_as_percent_of_their_mean_size": 16.7}}}, {"quantity": "the adsorption energy, in eV", "methods_and_checks": ["Plane-wave PAW DFT on slabs in the DFT code, with no zero-point terms. A learned potential proposed the structures, r²SCAN+rVV10 converged them, and any other method is a single point on those. This sort of step missed our check against measurements. Against 3 measured activation energies of hydrides' and HCl's sticking on Si(001) and Ge(001), with zero-point terms added and the lowest of our mechanisms for each, r²SCAN+rVV10 was off by 0.33 eV on average (98% of their mean size), and too low in each. On the same structures the error was 0.26 eV (77%) in HSE06-D3(BJ), 0.21 eV (62%) in rev-vdW-DF2, 0.19 eV (57%) in RPBE. An apparent activation energy of sticking is only a rough measure of the saddle's energy from the gas. RPBE has no dispersion term, so can put a state that dispersion binds, as it does a large adsorbed molecule, far too high. The methods' agreement is therefore also counted without it."], "members": [{"member": "(001)-2×4 with mixed dimers, at the two atoms of one dimer (bare In and bare P)", "r²SCAN+rVV10": -0.52, "HSE06-D3(BJ)": -0.58, "rev-vdW-DF2": -0.46, "RPBE": -0.06, "ωB97M-V": -0.5}, {"member": "(111)A-2×2, at two bonded surface atoms (bare In and bare P)", "r²SCAN+rVV10": -0.45, "HSE06-D3(BJ)": -0.49, "rev-vdW-DF2": -0.37, "RPBE": -0.05, "ωB97M-V": -0.43}], "agreement": {"margin": 0.03, "all methods but RPBE": {"on_each_member's_sign": {"agree": 2, "disagree": 0}, "on_each_pair's_order": {"agree": 1, "disagree": 0}}, "all methods": {"on_each_member's_sign": {"agree": 2, "disagree": 0}, "on_each_pair's_order": {"agree": 0, "disagree": 0, "too_close_to_tell": 1}}, "HSE06-D3(BJ) against r²SCAN+rVV10": {"on_each_member's_sign": {"agree": 2, "disagree": 0}, "on_each_pair's_order": {"agree": 1, "disagree": 0}, "mean_difference": -0.05, "mean_absolute_difference_as_percent_of_the_mean_size": 10.3, "mean_absolute_difference_in_changes_between_members_as_percent_of_their_mean_size": 28.6}, "rev-vdW-DF2 against r²SCAN+rVV10": {"on_each_member's_sign": {"agree": 2, "disagree": 0}, "on_each_pair's_order": {"agree": 1, "disagree": 0}, "mean_difference": 0.07, "mean_absolute_difference_as_percent_of_the_mean_size": 14.4, "mean_absolute_difference_in_changes_between_members_as_percent_of_their_mean_size": 28.6}, "ωB97M-V against r²SCAN+rVV10": {"on_each_member's_sign": {"agree": 2, "disagree": 0}, "on_each_pair's_order": {"agree": 1, "disagree": 0}, "mean_difference": 0.02, "mean_absolute_difference_as_percent_of_the_mean_size": 4.1, "mean_absolute_difference_in_changes_between_members_as_percent_of_their_mean_size": 0.0}, "RPBE against r²SCAN+rVV10": {"on_each_member's_sign": {"agree": 2, "disagree": 0}, "on_each_pair's_order": {"agree": 0, "disagree": 0, "too_close_to_tell": 1}, "mean_difference": 0.43, "mean_absolute_difference_as_percent_of_the_mean_size": 88.7, "mean_absolute_difference_in_changes_between_members_as_percent_of_their_mean_size": 85.7}}}, {"quantity": "the reaction energy, in eV", "methods_and_checks": ["Plane-wave PAW DFT on slabs in the DFT code, with no zero-point terms. A learned potential proposed the structures, r²SCAN+rVV10 converged them, and any other method is a single point on those. This sort of step missed our check against measurements. Against 3 measured activation energies of hydrides' and HCl's sticking on Si(001) and Ge(001), with zero-point terms added and the lowest of our mechanisms for each, r²SCAN+rVV10 was off by 0.33 eV on average (98% of their mean size), and too low in each. On the same structures the error was 0.26 eV (77%) in HSE06-D3(BJ), 0.21 eV (62%) in rev-vdW-DF2, 0.19 eV (57%) in RPBE. An apparent activation energy of sticking is only a rough measure of the saddle's energy from the gas. RPBE has no dispersion term, so can put a state that dispersion binds, as it does a large adsorbed molecule, far too high. The methods' agreement is therefore also counted without it."], "members": [{"member": "(001)-2×4 with mixed dimers, at the two atoms of one dimer (bare In and bare P)", "r²SCAN+rVV10": -1.15, "HSE06-D3(BJ)": -1.2, "rev-vdW-DF2": -0.98, "RPBE": -0.77, "ωB97M-V": -1.17}, {"member": "(111)A-2×2, at two bonded surface atoms (bare In and bare P)", "r²SCAN+rVV10": -1.02, "HSE06-D3(BJ)": -1.08, "rev-vdW-DF2": -0.83, "RPBE": -0.6, "ωB97M-V": -1.01}], "agreement": {"margin": 0.03, "all methods but RPBE": {"on_each_member's_sign": {"agree": 2, "disagree": 0}, "on_each_pair's_order": {"agree": 1, "disagree": 0}}, "all methods": {"on_each_member's_sign": {"agree": 2, "disagree": 0}, "on_each_pair's_order": {"agree": 1, "disagree": 0}}, "HSE06-D3(BJ) against r²SCAN+rVV10": {"on_each_member's_sign": {"agree": 2, "disagree": 0}, "on_each_pair's_order": {"agree": 1, "disagree": 0}, "mean_difference": -0.055, "mean_absolute_difference_as_percent_of_the_mean_size": 5.1, "mean_absolute_difference_in_changes_between_members_as_percent_of_their_mean_size": 7.7}, "rev-vdW-DF2 against r²SCAN+rVV10": {"on_each_member's_sign": {"agree": 2, "disagree": 0}, "on_each_pair's_order": {"agree": 1, "disagree": 0}, "mean_difference": 0.18, "mean_absolute_difference_as_percent_of_the_mean_size": 16.6, "mean_absolute_difference_in_changes_between_members_as_percent_of_their_mean_size": 15.4}, "ωB97M-V against r²SCAN+rVV10": {"on_each_member's_sign": {"agree": 2, "disagree": 0}, "on_each_pair's_order": {"agree": 1, "disagree": 0}, "mean_difference": -0.005, "mean_absolute_difference_as_percent_of_the_mean_size": 1.4, "mean_absolute_difference_in_changes_between_members_as_percent_of_their_mean_size": 23.1}, "RPBE against r²SCAN+rVV10": {"on_each_member's_sign": {"agree": 2, "disagree": 0}, "on_each_pair's_order": {"agree": 1, "disagree": 0}, "mean_difference": 0.4, "mean_absolute_difference_as_percent_of_the_mean_size": 36.9, "mean_absolute_difference_in_changes_between_members_as_percent_of_their_mean_size": 30.8}}}]}